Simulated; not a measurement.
{"formula": "Mn15Si26", "space_group": "Fddd", "property": "each d shell's own U and V, and the gap and moments with them", "method": {"name": "linear response for U and V in r²SCAN, starting from the crystal as relaxed in r²SCAN", "program": "dft", "settings": {"element": "Mn"}, "run_in": "r²SCAN+U", "in_general": "U, the repulsion within a d shell, and V, that with the ligands' p shells, come from their occupations' response to shifted levels, self-consistently in r²SCAN, on the ground state's structure and magnetic order. A U belongs to its functional and orbitals, here the 2+ ions'. Gaps missed measured ones by 0.4 eV on average in chlorides, bromides and chalcogenides, and 1 in oxides. MnF₂'s is over 3 eV too narrow. The DFT code calculates the states, their responses and each U and V. Our own scripts take means, gaps and orbitals' shares from its outputs, and the middle of any V that it gives only as a range."}, "caution": "Some of these results are doubtful; see the notes after them.", "values": {"mean_U_by_linear_response_in_r²SCAN_in_eV": null, "mean_V_to_the_ligands_by_linear_response_in_r²SCAN_in_eV": null, "band_gap_by_r²SCAN+U+V_in_eV": null, "band_gap_by_r²SCAN+U_with_its_own_U_and_no_V_in_eV": null, "largest_moment_of_an_atom_by_r²SCAN+U+V_in_μB": null}, "structure": {"origin_choice": 2, "cell": {"a": 7.686, "b": 7.747, "c": 64.468}, "sites": [["Mn", "8a", 0.125, 0.125, 0.125], ["Mn", "16g", 0.125, 0.125, 0.058], ["Mn", "16g", 0.125, 0.125, 0.2578], ["Mn", "16g", 0.125, 0.125, 0.3252], ["Mn", "16g", 0.125, 0.125, 0.3899], ["Mn", "16g", 0.125, 0.125, 0.4595], ["Mn", "16g", 0.125, 0.125, 0.5236], ["Mn", "16g", 0.125, 0.125, 0.5927], ["Si", "16f", 0.125, 0.4634, 0.125], ["Si", "32h", 0.042, 0.3704, 0.0089], ["Si", "32h", 0.0473, 0.3605, 0.2771], ["Si", "32h", 0.0581, 0.3469, 0.546], ["Si", "32h", 0.0768, 0.3273, 0.8166], ["Si", "32h", 0.0973, 0.3048, 0.0876], ["Si", "32h", 0.114, 0.2926, 0.3564]], "relaxed_in": "r²SCAN", "starting_structure": "a measured one from the Crystallography Open Database"}, "notes_on_the_results": {"notes": ["Linear response in the DFT code, in r²SCAN, gives this crystal no U. With a first guess of U, 5.9 eV on Mn, the lowest state that was found in this cell has moments, and a gap of under 0.3 eV or none. In our tests the response of a magnetic metal seldom gave a sound U."], "on_the_method": {"caveats": ["In our tests the response of a magnetic metal seldom gave a sound U."]}}, "run_times": {"this_calculation": ["r²SCAN+U ground-state search (82 atoms, 9 k-points, spin-polarised): 11 min on 60 vCPUs (AMD EPYC)."]}}